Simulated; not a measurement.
{"material": "amorphous Al₅₈Mg₂₁Ti₂₁ oxide", "nominal_atomic_percent": {"Al": 23.2, "Mg": 8.4, "O": 60.0, "Ti": 8.4}, "how_its_cells_were_made": "The learned potential PET-MAD-S 1.6 cooled 6 melts of about 102 atoms (starting temperature 3200 to 3600 K) at 71 to 79 K/ps, with its pressure corrected to DFT's, to 45% of their starting temperature, and then to 300 K in a few ps. VASP, in r²SCAN+rVV10 without spin, then relaxed each glass's atoms and volume at 0 K. Springs kept the hot anions from pairing. So fast a quench leaves more disorder than a real glass has, and the composition may really crystallise or unmix.", "cell": "Number 4 of 6. One cell's values scatter about the glass's.", "atoms_in_the_cell": {"Al": 24, "Mg": 9, "O": 61, "Ti": 8}, "structure": {"method": "A learned potential's quench, last relaxed in r²SCAN+rVV10 by our DFT code.", "cubic_cell_side_angstrom": 10.345, "positions_angstrom": {"Al": [[5.12, 0.05, 2.73], [1.59, 5.05, 8.39], [1.16, 6.94, 1.88], [8.02, 3.19, 2.13], [3.5, 6.12, 6.18], [2.36, 2.62, 0.1], [2.87, 7.65, 8.83], [10.03, 7.35, 9.3], [5.01, 3.17, 2.09], [5.01, 5.62, 8.77], [3.98, 3.55, 7.01], [2.58, 8.98, 3.07], [9.36, 5.71, 3.71], [6.81, 5.85, 3.11], [1.47, 4.08, 2.69], [8.45, 1.96, 4.85], [9.29, 1.7, 10.14], [8.52, 3.16, 7.26], [1.94, 1.37, 7.5], [10.27, 4.49, 0.28], [0.64, 7.24, 5.19], [1.03, 9.58, 0.14], [5.52, 2.76, 9.87], [7.85, 5.89, 9.03]], "Mg": [[0.74, 1.08, 2.3], [3.45, 1.33, 4.73], [4.09, 10.31, 9.7], [6.01, 1.11, 7.13], [6.88, 10.05, 9.8], [3.62, 8.94, 5.71], [5.93, 3.51, 5.01], [8.8, 7.9, 1.71], [8.07, 8.89, 4.38]], "O": [[0.32, 0.65, 7.2], [6.5, 2.99, 1.06], [6.74, 10.05, 3.32], [8.07, 0.7, 0.62], [0.89, 5.27, 1.5], [9.31, 5.8, 10.02], [5.45, 8.78, 9.11], [4.07, 7.06, 4.7], [9.59, 3.0, 5.8], [4.62, 2.14, 6.15], [0.16, 4.6, 7.49], [0.27, 4.32, 3.93], [9.06, 0.27, 5.18], [6.99, 5.32, 4.9], [1.73, 5.91, 5.73], [7.87, 4.77, 7.65], [10.22, 8.55, 6.2], [9.29, 1.86, 2.88], [7.57, 9.9, 7.88], [8.8, 2.14, 8.59], [7.35, 8.27, 0.48], [1.31, 6.73, 8.86], [8.57, 7.29, 8.19], [1.7, 8.69, 4.62], [2.75, 1.56, 9.06], [2.49, 9.17, 9.56], [7.21, 2.58, 3.66], [6.37, 5.93, 9.96], [0.45, 0.92, 0.2], [7.4, 7.98, 5.94], [2.55, 0.23, 6.29], [10.15, 9.16, 9.04], [2.12, 3.0, 6.66], [4.05, 3.06, 0.55], [8.26, 4.88, 2.54], [9.32, 9.5, 2.69], [8.05, 7.14, 3.34], [9.48, 6.07, 5.48], [5.93, 6.55, 7.45], [4.42, 4.68, 5.74], [3.37, 7.65, 7.15], [1.4, 1.1, 4.17], [2.8, 7.37, 2.3], [5.21, 3.82, 8.49], [1.74, 9.8, 1.81], [4.97, 9.64, 1.12], [4.59, 1.75, 3.02], [5.3, 9.67, 6.47], [2.96, 4.71, 3.21], [5.64, 1.17, 9.17], [0.27, 6.97, 3.39], [3.27, 5.12, 7.87], [1.34, 3.89, 9.69], [3.92, 9.77, 3.85], [0.23, 7.89, 0.7], [1.7, 2.67, 1.74], [9.21, 3.21, 0.73], [7.29, 2.34, 6.25], [5.44, 4.63, 3.0], [5.57, 6.93, 2.22], [4.05, 6.75, 9.83]], "Ti": [[7.7, 6.19, 6.28], [0.71, 4.16, 5.86], [0.79, 10.29, 5.38], [6.22, 8.49, 7.38], [8.18, 0.44, 2.42], [5.64, 7.71, 0.46], [4.04, 6.13, 3.19], [9.36, 9.62, 7.46]]}}, "density": {"method": "The volume that VASP's r²SCAN+rVV10 gave after the learned potential's quench.", "known_error": "It was 4% from the measured density (root mean square) in 45 oxide glasses and dense films.", "g_per_cm3": 3.34}, "thermal_conductivity": {"method": "Calculated by the harmonic theory of Allen and Feldman, in r²SCAN+rVV10 without spin, by our plane-wave PAW DFT code. That relaxed the cell's atoms again at its volume, to 0.003 eV/Å, and found its force constants by perturbation theory, at 500 eV and Γ. They were interpolated to 4×4×4 wavevectors, with the long-ranged forces of the Born charges. A mode's diffusivity sums its couplings to the others by the heat flux, and we gave that sum's delta function a Gaussian's standard deviation of 1.4 meV, which is four spacings of the lower half of the modes. The modes have Bose–Einstein statistics, and the structure is frozen at every temperature. Anharmonicity, the long free paths of sound waves, any electrons' heat and a film's interfaces are left out.", "known_error": "It usually reads low, and it failed its check on films. For about 55 bulk oxide glasses at room temperature, it gave a median 0.8 of the measured value, and 0.65 to 1.1 for eight in ten. About a quarter of those were measured as diffusivities, which we multiplied by our own heat capacities. For 19 oxide and nitride films the median was 0.8 too, but that range was 0.5 to 1.6, and it predicted the changes between one laboratory's films no better than assuming none. In–Zn and In–Ga–Zn oxides read 0.45 to 0.75, and no oxide of Hf or Zr could be checked. Other temperatures are nearly unchecked, and the cold values can be much lower still, as Si₃N₄'s was at 100 K.", "at_300_k_w_per_m_k": 1.44, "along_x_y_and_z_at_300_k_w_per_m_k": [1.41, 1.47, 1.42], "by_temperature_w_per_m_k": {"100 K": 0.59, "150 K": 0.908, "200 K": 1.14, "250 K": 1.31, "300 K": 1.44, "400 K": 1.59, "500 K": 1.68, "600 K": 1.74}}, "dielectric_response": {"method": "Perturbation theory in r²SCAN+rVV10 by our DFT code, on a shifted 2×2×2 mesh, with the ions' part from the harmonic modes at Γ. One soft mode can dominate that part in a cell.", "known_error": "These weren't themselves checked against measurements. In 356 oxide cells both constants were a median 2% above those of a method in VASP, whose static constant erred by about 25% against measured oxides. That one was 1.6 to 1.8 times too high for five of nine films with much La or Zr, and only 0.4 to 0.6 of the four highest measured constants, those of Nb₂O₅, SrTa₂O₆, LaLuO₃ and a bismuth borate.", "electronic_dielectric_constant": 3.34, "static_dielectric_constant": 13.8, "mean_born_charges_e": {"Al": 2.84, "Mg": 2.14, "O": -1.98, "Ti": 4.14}}, "run_times": ["r²SCAN+rVV10 relaxation, perturbation theory with a field and Allen–Feldman sums in our DFT code (102 atoms): 360 s on 16 vCPUs (AMD EPYC)."]}